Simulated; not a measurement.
{"formula": "K2MnF5·H2O", "space_group": "P2_1/m", "property": "effective masses", "method": {"name": "r²SCAN+U without spin–orbit coupling or phonons, as the bare bands' conductivity masses, averaged over each edge's carriers at 300 K", "program": "The DFT code and BoltzTraP2 26.3.1"}, "notes": ["A carrier's mass is the harmonic mean over directions.", "The distance to the next band is the least at one k-point, among the states within 0.1 eV of the edge.", "The moments are held in their order, which a real crystal may have lost at 300 K. Another order, even of nearly the same energy, can halve or double a heavy mass.", "Values are capped at 50 mₑ. A heavier mass is only rough, and the interpolation's noise can make it far too light.", "These masses can depend strongly on the U, and with the same U two codes differed by a quarter in one of our tests. Real carriers in such a crystal may hop as small polarons, which are left out.", "Coordinates of k are in the reciprocal axes of the conventional cell.", "The remaining notes are on the crystal's structure and ground state.", "In our tests on five chlorides and bromides, the gap in r²SCAN with a U was up to 1.5 eV too narrow. We have tested no fluoride, whose gap may be several eV too narrow.", "r²SCAN+U can choose the wrong magnetic order, or give one to a crystal that really has none."], "caution": "Some of these results are doubtful; see the notes after them.", "structure": {"cell": {"a": 5.87, "b": 8.254, "c": 6.102, "beta": 96.93}, "sites": [["K", "2e", 0.0853, 0.25, 0.5269], ["K", "2e", 0.4993, 0.25, 0.1023], ["Mn", "2a", 0, 0, 0], ["O", "2e", 0.5661, 0.25, 0.5533], ["H", "4f", 0.3663, 0.6551, 0.3691], ["F", "2e", 0.946, 0.25, 1.0171], ["F", "4f", 0.2016, 0.0112, 0.2639], ["F", "4f", 0.2436, 0.0329, 0.8394]], "relaxed_in": "r²SCAN+U (U = 1.7 eV on Mn)", "starting_structure": "a measured one from the Crystallography Open Database"}, "values": {"electron_mass_mₑ": 10, "electron_masses_by_direction_mₑ": {"normal to the ab plane": 6.2, "along a": 7.8, "along b": "over 50"}, "electron_density_of_states_mass_mₑ": 8.7, "effective_density_of_conduction_states_at_300_K_per_cm3": 6.5e+20, "conduction_bottom_at": "zone-boundary point k = (0.5, 0, −0.5)", "distance_to_the_next_conduction_band_of_its_spin_eV": 1.93, "hole_mass_mₑ": 3.5, "hole_masses_by_direction_mₑ": {"along b": 1.2, "at 10° from the normal to the bc plane": "over 50", "at 10° from c": "over 50"}, "hole_density_of_states_mass_mₑ": 10, "effective_density_of_valence_states_at_300_K_per_cm3": 8.3e+20, "valence_top_at": "zone-boundary point k = (0.5, 0.5, −0.5)", "distance_to_the_next_valence_band_of_its_spin_eV": 1.48}, "ground_state": {"method": "r²SCAN+U", "program": "dft", "energy_above_hull_meV_per_atom": 0, "magnetic_order": "antiferromagnetic"}, "notes_on_the_results": {"notes": ["The conduction band comes within 0.02 eV of its bottom at the zone-boundary point k = (0.5, 0.5, −0.5) too.", "Electrons, whose edge lies at the zone-boundary point k = (0.5, 0, −0.5): 6.16 mₑ normal to the ab plane, 7.83 along a and 1400 along b, with a harmonic mean of 10.3. Their band comes within 0.02 eV of that edge at the zone-boundary point k = (0.5, 0.5, −0.5), where the gap counts as direct. Their density-of-states mass, with all bands and valleys, is 8.72 mₑ. At the edge's own wavevector, the next band of its spin lies 2.07 eV higher. Among the states within 0.1 eV of the edge, that vertical distance falls to about 1.93 eV.", "Holes, whose edge lies at the zone-boundary point k = (0.5, 0.5, −0.5): 1.21 mₑ along b, 85 at 10° from the normal to the bc plane and 97 at 10° from c, with a harmonic mean of 3.53. Their density-of-states mass, with all bands and valleys, is 10.3 mₑ. At the edge's own wavevector, the next band of its spin lies 1.61 eV lower. Among the states within 0.1 eV of the edge, that vertical distance falls to about 1.48 eV.", "The gap of these bands, 2.19 eV, is well under HSE06's, 4.01, but HSE06 can overstate the gaps of such compounds, so either may be the nearer."], "on_the_method": {"known_error": "We have no test on magnets or on bands as narrow as its electrons' and holes', whose masses depend strongly on the functional and the U, and whose real carriers often hop as small polarons."}}, "run_times": {"this_property": ["r²SCAN+U single point with band energies, 6 runs (22 atoms, 126 k-points, spin-polarised): from 20 s (bands at 1 k-point) to 60 s (bands at 320 k-points) on 16 vCPUs (AMD EPYC), summing to 4.5 min.", "BoltzTraP2, band interpolation and Boltzmann transport (22 atoms, 4 bands, 620 irreducible k-points): 8 s on 4 vCPUs (AMD EPYC).", "Together these used 72 vCPU-minutes."]}}